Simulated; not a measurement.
{"formula": "AlN", "space_group": "P6_3mc", "property": "second-order optical susceptibility", "method": {"name": "r²SCAN perturbation theory to third order, for the electrons at low frequency with the ions held", "program": "The DFT code for the response for the crystal's structure, with our own scripts for the figures over directions", "known_error": "In our tests on 17 crystals with gaps over 1.5 eV in r²SCAN, a main entry was typically 15% from the one measured with infrared light and at worst 3 times it, in NaNO₂, and small entries were far rougher."}, "notes": ["The response has local fields but no excitons, and keeps r²SCAN's own gap, which is about 4.9 eV on its k-mesh, though a mesh can miss the band edges.", "d is half of χ⁽²⁾, in Voigt's notation with x along a and z along c. Symmetry, and Kleinman's at low frequency, gives the entries that aren't listed, and all change sign in the inverted crystal.", "A powder's d is Kurtz and Perry's root mean square over orientations, which ignores phase matching. The largest d is a size, without its sign.", "Miller's ratio is the powder's d over the cube of the mean linear susceptibility.", "The remaining notes are on the crystal's structure and ground state.", "A crystal with this formula and space group has been made, but this one began from another, predicted structure, and needn't have the same arrangement of atoms.", "The gap in r²SCAN is typically 20 to 30% too narrow, by our tests."], "structure": {"cell": {"a": 3.097, "c": 10.034}, "sites": [["Al", "2a", 0, 0, 0], ["Al", "2b", "1/3", "2/3", 0.2489], ["N", "2a", 0, 0, 0.3105], ["N", "2b", "1/3", "2/3", 0.0605]], "relaxed_in": "r²SCAN", "starting_structure": "a calculated one from the Open Quantum Materials Database"}, "values": {"powder_d_pm_per_V": 0.87, "largest_d_with_pump_and_harmonic_polarised_alike_pm_per_V": 1.86, "light_polarised_for_that_d": "along c", "d_pm_per_V": {"d33": 1.86, "d31": 0.2}, "refractive_indices_for_light_polarised": {"across c": 2.06, "along c": 2.084}, "miller_ratio_pm_per_V": 0.025}, "measured": ["Measured on AlN (hexagonal, P63mc): refractive index 2.11 (at 589 nm, in the basal plane).", "Measured on AlN (hexagonal, P63mc): refractive index 2.2 (single crystal, at 589 nm, along c).", "Measured on AlN (hexagonal, P63mc): refractive index 2.18 (at 589 nm, along c)."], "ground_state": {"method": "r²SCAN", "program": "dft", "energy_above_hull_meV_per_atom": 13, "magnetic_order": "none"}, "notes_on_the_results": {"notes": ["The structure was relaxed with older ones.", "The remaining notes are on the crystal's structure and ground state.", "The crystal lies 13 meV per atom above another structure of this formula, a measured one (COD 9008860) in space group P6_3mc too but with its atoms arranged differently."]}, "run_times": {"this_property": ["r²SCAN DFPT Raman tensors and χ⁽²⁾ with their ground state (8 atoms, 50 k-points, further k-points of its own for the field's response): 32 s on 16 vCPUs (Intel Xeon)."]}}